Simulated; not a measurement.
{"guest": "Mg", "face": "Pd(100)", "about": "Mg in place of Pd, from the face inwards. That bears on whether it gathers at the face of a growing film of Pd, or is buried in it.", "method": "Plane-wave PAW DFT in VASP 6.6.1, with its usual datasets at 450 eV. rev-vdW-DF2 made the structures, from the proposals of the learned potential PET-MAD. RPBE, BEEF-vdW and r²SCAN+rVV10 are single points on those, with all lengths scaled to each one's own lattice. The face is an ideal one, in a small cell with no other defect, and energies are electronic unless they say otherwise. The slab is Pd48, 9.7 Å thick with its lowest 16 atoms held, in a cell of 0.61 nm² by 23.3 Å. Its k-mesh is 3×3 for structures and 5×5 for energies, which are extrapolated from a Gaussian smearing of 0.2 eV, and have a dipole correction. The slab's runs have no spin, and each state was tested for a magnet from one start in rev-vdW-DF2. Against rev-vdW-DF2's, lengths are +1.8% in RPBE, +1.8% in BEEF-vdW, -0.3% in r²SCAN+rVV10. The guest is counted from solid Mg, and the atom that it replaces from solid Pd.", "search": "One Pd atom was replaced in each of 3 of its planes. At each site, PET-MAD relaxed 32 starts up to 1.5 Å off the site, and DFT the lowest one or two that stayed within 2.4 Å of it and left the other atoms on theirs. Any structure in which whole planes of the film had slid was set aside, even if lower, since these values are for the unfaulted film. The guest may be lower between the atoms, on top of the face, or where a neighbour has filled the site, none of which is sought here, and nor is any barrier.", "known_errors": ["Our check against measurements, mostly quoted ones, had only lone atoms in pure metals, with no halogen and only two on a lattice site. It added the interstitials' zero-point energies. For the deepest H's energy against the enthalpy of solution in the bulk, in 14 cases (H), rev-vdW-DF2 was off by a mean 0.11 eV (24% of their mean size), and by 21% in the changes between them, which met our mark. The first figure is 42% in RPBE, 52% in BEEF-vdW and 23% in r²SCAN+rVV10. For the face's state against the deepest, beside the enthalpy of segregation, in 15 cases (C, S, Si and H), rev-vdW-DF2 was off by a mean 0.29 eV (23% of their mean size), and by 56% in the changes between them, which missed our mark. The first figure is 25% in RPBE, 25% in BEEF-vdW and 30% in r²SCAN+rVV10. Those on a lattice site were off by 0.70 eV (50%) and 0.75 eV (79%), against measurements that we had marked beforehand as weak.", "In random samples, the differences between a case's states and tops moved by a mean 0.01 eV (1% of their mean size) and at most 0.10 eV, in 174 cases, with two more k-points each way in rev-vdW-DF2. Lone atoms' formation energies then moved by a mean 0.01 eV (1% of their mean size) and at most 0.14 eV, in 171 cases. The Bader charges' grid wasn't tested.", "Our DFT code, a second code with its own datasets, differed on the energies between states and tops by a mean 0.02 eV (1% of their mean size) and at most 0.14 eV, in 122 cases, and in r²SCAN+rVV10 by a mean 0.02 eV (1% of their mean size) and at most 0.15 eV, in 122 cases. It didn't repeat the formation energies.", "On lattice sites, a larger slab moved those differences in rev-vdW-DF2 by a mean 0.11 eV (13% of their mean size) and at most 0.53 eV, in 18 cases, and the formation energies by a mean 0.09 eV (5% of their mean size) and at most 0.59 eV, in 20 cases.", "Between the atoms, a larger slab moved those differences in rev-vdW-DF2 by a mean 0.08 eV (4% of their mean size) and at most 0.37 eV, in 9 cases, and the formation energies by a mean 0.05 eV (4% of their mean size) and at most 0.20 eV, in 9 cases.", "With three times the starts, on the same potential, 1 of 119 states and 1 of 15 tops were new or over 0.05 eV lower."], "sites": [{"site_under_the_outermost_atoms_Å": 0.0, "the_guest_lies": "in the site", "formation_energy_eV": {"rev-vdW-DF2": -2.16, "RPBE": -1.9, "BEEF-vdW": -1.97, "r²SCAN+rVV10": -2.1, "range": "0.26 eV, 13% of their mean size", "signs": "agree"}, "energy_over_that_at_3.9_Å_eV": {"rev-vdW-DF2": -0.02, "RPBE": 0.22, "BEEF-vdW": 0.2, "r²SCAN+rVV10": 0.04, "range": "0.24 eV, 200% of their mean size", "signs": "too near zero to tell"}, "in_rev-vdW-DF2": {"move_off_the_site_Å": 0.1, "height_over_the_clean_face's_outermost_atoms_Å": 0.1, "nearest_neighbours_Å": {"Pd": [2.77, 2.77, 2.77, 2.77, 2.8, 2.8, 2.81, 2.81]}, "bader_charge_e": 1.44, "largest_move_of_a_film_atom_Å": 0.05, "it_and_its_neighbours_Å": "Mg 0.00 0.00 0.10; Pd 0.00 -1.94 -1.88; Pd 0.00 1.94 -1.88; Pd 1.94 0.00 -1.88; Pd -1.94 0.00 -1.88; Pd 1.98 -1.98 0.01; Pd -1.98 -1.98 0.01; Pd 1.98 1.98 0.01; Pd -1.98 1.98 0.01"}}, {"site_under_the_outermost_atoms_Å": 1.9, "the_guest_lies": "in the site", "formation_energy_eV": {"rev-vdW-DF2": -2.26, "RPBE": -2.22, "BEEF-vdW": -2.27, "r²SCAN+rVV10": -2.26, "range": "0.05 eV, 2% of their mean size", "signs": "agree"}, "energy_over_that_at_3.9_Å_eV": {"rev-vdW-DF2": -0.12, "RPBE": -0.1, "BEEF-vdW": -0.1, "r²SCAN+rVV10": -0.12, "range": "0.02 eV, 18% of their mean size", "signs": "agree"}, "in_rev-vdW-DF2": {"move_off_the_site_Å": 0.04, "height_over_the_clean_face's_outermost_atoms_Å": -1.89, "nearest_neighbours_Å": {"Pd": [2.73, 2.73, 2.73, 2.73, 2.75, 2.75, 2.75, 2.75, 2.77, 2.78, 2.78, 2.78]}, "bader_charge_e": 1.54, "largest_move_of_a_film_atom_Å": 0.02, "it_and_its_neighbours_Å": "Mg 0.00 0.00 -1.89; Pd -1.95 0.00 0.02; Pd 0.00 1.95 0.02; Pd 0.00 -1.95 0.02; Pd 1.95 0.00 0.02; Pd -1.94 -1.94 -1.92; Pd 1.94 -1.94 -1.92; Pd 1.94 1.94 -1.92; Pd -1.94 1.94 -1.92; Pd 0.00 -1.94 -3.87; Pd 1.94 0.00 -3.87; Pd -1.94 0.00 -3.87; Pd 0.00 1.95 -3.87"}}, {"site_under_the_outermost_atoms_Å": 3.9, "the_guest_lies": "in the site", "formation_energy_eV": {"rev-vdW-DF2": -2.14, "RPBE": -2.12, "BEEF-vdW": -2.16, "r²SCAN+rVV10": -2.13, "range": "0.04 eV, 2% of their mean size", "signs": "agree"}, "in_rev-vdW-DF2": {"move_off_the_site_Å": 0.01, "height_over_the_clean_face's_outermost_atoms_Å": -3.87, "nearest_neighbours_Å": {"Pd": [2.75, 2.75, 2.75, 2.75, 2.75, 2.75, 2.75, 2.75, 2.76, 2.76, 2.76, 2.76]}, "bader_charge_e": 1.54, "largest_move_of_a_film_atom_Å": 0.04, "it_and_its_neighbours_Å": "Mg 0.00 0.00 -3.87; Pd 1.94 -1.94 -3.87; Pd 1.94 1.94 -3.87; Pd -1.94 1.94 -3.87; Pd -1.94 -1.94 -3.87; Pd 0.00 -1.94 -1.92; Pd 0.00 1.94 -1.92; Pd 1.95 0.00 -1.92; Pd -1.95 0.00 -1.92; Pd -1.95 0.00 -5.83; Pd 1.95 0.00 -5.83; Pd 0.00 -1.95 -5.83; Pd 0.00 1.95 -5.83"}}], "run_times": ["rev-vdW-DF2 single points on a crystal at several volumes in VASP, 2 runs (1 to 2 atoms): 374 to 495 s each on 16 vCPUs (AMD EPYC).", "RPBE single points on a crystal at several volumes in VASP, 2 runs (1 to 2 atoms): 25 to 32 s each on 16 vCPUs (AMD EPYC).", "BEEF-vdW single points on a crystal at several volumes in VASP, 2 runs (1 to 2 atoms): 225 to 449 s each on 16 vCPUs (AMD EPYC, Intel Xeon).", "r²SCAN+rVV10 single points on a crystal at several volumes in VASP, 2 runs (1 to 2 atoms): 84 to 168 s each on 16 vCPUs (AMD EPYC).", "a search with the learned potential PET-MAD, 4 runs (48 atoms): 41 to 136 s each on 16 vCPUs (AMD EPYC, Intel Xeon).", "rev-vdW-DF2 relaxation of a slab in VASP, with the learned potential PET-MAD choosing the steps, 5 runs (48 atoms): 267 to 585 s each on 16 vCPUs (AMD EPYC, Intel Xeon).", "rev-vdW-DF2 single point on a slab in VASP, with Bader's charges by critic2, 4 runs (48 atoms): 614 to 857 s each on 16 vCPUs (AMD EPYC, Intel Xeon).", "RPBE, BEEF-vdW and r²SCAN+rVV10 single points on a slab in VASP, 4 runs (48 atoms): 2,596 to 3,272 s each on 16 vCPUs (AMD EPYC, Intel Xeon).", "rev-vdW-DF2 test for spin in VASP, 4 runs (48 atoms): 1,107 to 2,055 s each on 16 vCPUs (AMD EPYC, Intel Xeon)."]}